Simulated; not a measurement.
{"material": "amorphous Ge₃₈Sb₁₁Se₅₁", "family": "infrared chalcogenide glasses", "design": {"base": "Se", "second": "Sb", "second_percent": 11, "third": "Ge", "third_percent": 38, "fourth": null, "fourth_percent": 0}, "nominal_atomic_percent": {"Ge": 38.0, "Sb": 11.0, "Se": 51.0}, "method": "One cell of this glass, which learned potentials quenched from the melt and DFT then relaxed. One cell's values scatter about the glass's. The melts were cooled under a load, which was chosen to bring six trial glasses near their measured densities. So fast a quench leaves more disorder than a real glass has, and the composition may really crystallise or unmix. VASP then calculated the cells in r²SCAN+rVV10 at one k-point, without spin. A cell counts as relaxed if no force is over 0.15 eV/Å. A learned potential proposes how the ions follow a strain or a field, and directions in which it slides are pinned. That can leave one cell's modulus a fifth too high. The moduli are Voigt's averages, an upper bound. Neighbours are counted within 0.4 Å of the sum of their covalent radii but not across four-membered rings, and their means are over the atoms. The mean bond length averages each kind of bond's median. The formation energy is from the elements' crystals and molecules, whose runs had their own cutoff and k-meshes, with no correction. The electrons' responses are plain r²SCAN's. The spectrum is of independent electrons on a finer mesh, with the empty bands raised by HSE06's shift. Tauc's line is fitted where α is 100,000 to 400,000 per cm. The index is at 1550 nm, from that spectrum alone. The index leaves out the defects' absorption, below the Tauc gap or under 0.25 eV in r²SCAN. A nearly gapless cell's index can be a fifth from the others'.", "check_against_measurements": {"summary": "Against measurements on chalcogenide films and glasses, this method's mean error, and its root-mean-square error in a change, were: density 3% low and 4% (32 cases, and 1 with no value); Young's modulus 14% low and 20% (32 cases); index 7% high and 11% (18 cases); dielectric constant κ 4% high and 24% (8 cases, and 2 with no value); Tauc gap 22% low and 29% (27 cases). Over amorphous materials of all sorts, they were 1% high and 2% for 50 bond lengths, and 1% high and 13% for 53 coordination numbers. Between like materials the Tauc gap did no better than predicting no change. There were too few cases to judge dielectric constant κ. No formation energy or thermal conductivity was compared.", "properties": {"density": {"bar": "met", "least_change_taken_as_resolved": "10%"}, "Young's modulus": {"bar": "missed, with an error in a change of 20%, against a bar of 13% and 44% for predicting no change", "least_change_taken_as_resolved": "22%"}, "refractive index": {"bar": "missed, with an error in a change of 11%, against a bar of 3.5% and 22% for predicting no change", "least_change_taken_as_resolved": "13%"}, "mean bond length": {"bar": "missed, with an error in a change of 2.7% among films, against a bar of 2% and 22% for predicting no change", "least_change_taken_as_resolved": "4%"}, "mean coordination number": {"bar": "missed, with an error in a change of 13% (15% among films), against a bar of 10% and 69% for predicting no change", "least_change_taken_as_resolved": "17%"}}, "failed": {"Tauc gap, between like materials": "an error in a change of 29%, against a bar of 9% and 24% for predicting no change"}}, "atoms_in_the_cell": {"Ge": 38, "Sb": 12, "Se": 51}, "density_g_per_cm3": 4.859, "youngs_modulus_gpa": 25.992, "mean_coordination": 2.871, "mean_bond_length_angstrom": 2.504, "formation_energy_ev_per_atom": -0.125, "static_dielectric_constant": 19.12, "refractive_index": 3.4, "tauc_gap_ev": 0.981, "bulk_modulus_gpa": 19.658, "shear_modulus_gpa": 10.156, "electronic_dielectric_constant": 10.427, "hse06_gap_between_levels_at_gamma_ev": 1.013, "failures": [], "structure_from_the_learned_potential": {"cubic_cell_side_angstrom": 14.118, "positions_angstrom": {"Ge": [[13.916, 0.276, 9.353], [3.116, 4.174, 7.541], [11.669, 11.711, 1.825], [4.921, 5.735, 2.496], [13.66, 8.828, 7.716], [7.731, 2.614, 6.478], [3.168, 4.878, 13.866], [1.349, 3.636, 2.935], [13.349, 10.289, 9.789], [13.504, 13.564, 3.842], [12.58, 7.822, 4.482], [11.308, 10.095, 5.226], [3.714, 7.635, 3.704], [8.976, 4.489, 3.537], [8.438, 0.837, 2.339], [6.084, 11.251, 8.612], [12.664, 0.887, 7.299], [13.003, 0.68, 1.715], [2.923, 11.85, 10.594], [3.646, 4.733, 11.043], [5.359, 10.072, 1.286], [4.837, 9.03, 5.402], [5.715, 2.006, 4.954], [4.628, 3.114, 1.286], [9.589, 6.532, 11.862], [10.72, 8.858, 0.173], [6.434, 5.906, 5.646], [6.595, 13.859, 0.84], [6.053, 11.414, 11.987], [11.827, 5.099, 1.706], [5.957, 12.301, 4.196], [12.554, 7.238, 0.557], [9.602, 10.287, 11.329], [10.049, 1.913, 5.853], [1.776, 1.787, 9.569], [13.443, 3.137, 1.524], [0.5, 1.104, 12.716], [14.076, 9.713, 12.278]], "Sb": [[9.66, 7.864, 8.032], [9.829, 1.157, 10.08], [0.12, 11.011, 1.229], [2.706, 7.514, 13.254], [9.669, 10.679, 7.397], [11.251, 4.517, 12.623], [10.276, 3.795, 9.064], [3.027, 10.792, 6.365], [9.348, 2.316, 12.679], [5.595, 2.488, 10.368], [1.255, 6.954, 4.91], [7.027, 3.972, 12.356]], "Se": [[1.471, 4.102, 10.014], [11.111, 13.747, 0.684], [10.682, 2.073, 3.636], [10.613, 13.925, 6.887], [12.04, 7.086, 7.171], [12.374, 4.509, 10.293], [3.197, 1.633, 7.722], [7.897, 13.626, 4.411], [13.605, 10.429, 5.981], [0.986, 4.357, 5.198], [5.292, 13.016, 10.335], [8.288, 4.935, 6.759], [11.619, 5.571, 4.023], [7.719, 12.381, 13.325], [5.106, 6.644, 0.13], [5.761, 7.633, 7.124], [3.806, 10.135, 8.808], [0.252, 0.701, 5.644], [13.805, 8.49, 2.143], [7.163, 6.637, 3.498], [4.672, 4.324, 5.3], [11.365, 12.437, 4.132], [12.714, 0.334, 11.397], [10.757, 8.168, 10.398], [5.191, 4.644, 8.964], [6.893, 2.781, 2.881], [1.862, 5.632, 1.793], [3.135, 9.454, 2.263], [0.729, 12.191, 8.925], [3.315, 7.134, 10.794], [11.894, 3.2, 6.984], [7.804, 5.786, 10.555], [2.569, 0.758, 11.585], [1.14, 12.034, 3.419], [6.771, 10.098, 4.441], [3.019, 1.964, 2.767], [8.654, 8.194, 13.348], [5.272, 1.326, 13.717], [6.928, 9.757, 10.494], [4.173, 10.638, 13.16], [0.296, 3.375, 13.442], [13.65, 7.232, 12.554], [1.583, 7.557, 7.427], [0.836, 13.924, 0.529], [4.429, 12.935, 5.902], [4.833, 12.518, 2.046], [7.495, 1.409, 8.644], [11.204, 11.482, 9.416], [9.542, 4.847, 1.117], [11.807, 10.568, 12.96], [9.896, 10.139, 1.965]]}}, "structure_relaxed_by_dft": {"cubic_cell_side_angstrom": 14.126, "positions_angstrom": {"Ge": [[13.955, 0.405, 9.403], [3.267, 4.231, 7.735], [11.625, 11.681, 1.854], [4.897, 5.68, 2.485], [13.687, 8.895, 7.791], [7.793, 2.498, 6.45], [3.121, 5.884, 13.703], [1.346, 3.673, 2.787], [13.436, 10.605, 9.651], [13.518, 13.49, 3.895], [12.423, 7.819, 4.55], [11.24, 10.109, 5.287], [3.654, 7.593, 3.67], [8.785, 4.448, 3.516], [8.467, 0.811, 2.258], [6.031, 11.27, 8.632], [12.779, 0.944, 7.293], [12.997, 0.633, 1.826], [2.842, 11.905, 10.639], [3.577, 4.549, 11.587], [5.326, 9.868, 1.241], [4.799, 8.96, 5.402], [5.711, 1.972, 4.954], [4.615, 3.009, 1.183], [9.56, 6.529, 11.882], [10.861, 8.608, 0.28], [6.377, 5.807, 5.716], [6.64, 13.739, 0.895], [6.073, 11.512, 12.015], [11.742, 5.205, 1.848], [6.014, 12.262, 4.257], [12.829, 6.951, 0.327], [9.504, 10.21, 11.566], [10.139, 1.91, 5.765], [1.804, 1.832, 9.726], [13.317, 3.105, 1.637], [0.42, 0.981, 12.824], [0.018, 10.038, 12.016]], "Sb": [[9.645, 7.907, 8.101], [9.784, 1.169, 9.903], [0.018, 10.856, 1.273], [2.499, 8.063, 12.288], [9.647, 10.723, 7.505], [11.217, 4.519, 12.708], [10.343, 3.848, 9.015], [3.021, 10.758, 6.375], [9.355, 2.281, 12.567], [5.348, 2.677, 10.726], [1.162, 7.081, 4.872], [7.095, 4.068, 12.547]], "Se": [[1.558, 4.134, 10.247], [11.121, 13.73, 0.698], [10.876, 2.044, 3.601], [10.732, 13.982, 6.931], [12.064, 7.154, 7.343], [12.38, 4.488, 10.393], [3.157, 1.643, 7.848], [7.977, 13.591, 4.33], [13.547, 10.474, 6.019], [0.98, 4.471, 5.038], [5.228, 13.07, 10.342], [8.291, 4.869, 6.76], [11.306, 5.639, 4.166], [7.828, 12.39, 13.318], [5.251, 6.796, 0.296], [5.635, 7.543, 7.176], [3.746, 10.133, 8.849], [0.36, 0.654, 5.637], [13.6, 8.4, 2.232], [7.117, 6.551, 3.545], [4.618, 4.225, 5.341], [11.341, 12.446, 4.17], [12.742, 0.143, 11.429], [10.718, 8.2, 10.46], [5.477, 4.411, 8.846], [6.741, 2.717, 2.75], [1.74, 5.734, 1.575], [3.074, 9.406, 2.2], [0.898, 12.443, 8.764], [4.013, 6.751, 10.648], [11.977, 3.232, 6.957], [7.776, 5.72, 10.596], [2.531, 0.71, 11.73], [1.111, 11.912, 3.408], [6.79, 10.042, 4.593], [2.997, 1.98, 2.785], [8.676, 8.218, 13.362], [5.287, 1.107, 13.76], [6.87, 9.768, 10.573], [4.211, 10.853, 13.259], [0.137, 3.244, 13.488], [0.11, 7.698, 11.286], [1.568, 7.583, 7.423], [0.824, 13.812, 0.598], [4.456, 12.904, 5.967], [4.918, 12.418, 2.121], [7.527, 1.274, 8.525], [11.169, 11.56, 9.478], [9.482, 4.799, 1.137], [11.828, 10.419, 13.01], [9.857, 10.112, 1.894]]}}, "run_times": ["melt and quench on a learned NEP in LAMMPS, and an anneal on PET-MAD-S 1.6, 6 runs (96 to 104 atoms): 1,081 to 1,480 s each on 4 vCPUs (AMD EPYC).", "r²SCAN+rVV10 relaxation in VASP, 6 runs (96 to 104 atoms): 306 to 1,701 s each on 16 vCPUs (AMD EPYC).", "r²SCAN response to a field in VASP, 3 runs (96 to 101 atoms): 2,697 to 3,590 s each on 16 vCPUs (AMD EPYC).", "r²SCAN+rVV10 force constants in VASP, 3 runs (96 to 101 atoms): 437 to 1,092 s each on 16 vCPUs (AMD EPYC, Intel Xeon).", "r²SCAN+rVV10 elastic constants in VASP, 5 runs (96 to 104 atoms): 663 to 1,165 s each on 16 vCPUs (AMD EPYC, Intel Xeon).", "HSE06 levels in VASP, 4 runs (96 to 104 atoms): 120 to 319 s each on 16 vCPUs (AMD EPYC).", "r²SCAN optical spectrum in VASP, 4 runs (96 to 104 atoms): 382 to 696 s each on 16 vCPUs (AMD EPYC, Intel Xeon).", "r²SCAN response to a field in VASP, with no result: 108 s on 16 vCPUs (AMD EPYC).", "r²SCAN+rVV10 elastic constants in VASP, with no result: 1,549 s on 16 vCPUs (AMD EPYC)."]}